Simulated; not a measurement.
{"material": "amorphous Ge₀.₈Ta₀.₂O₂.₁ on 4H-SiC", "family": "amorphous insulators on GaN and silicon carbide", "design": {"channel": "4H-SiC", "host": "Ge", "guest": "Ta", "share": 0.2, "nitrogen": 0}, "what": "one cell of amorphous Ge₀.₈Ta₀.₂O₂.₁", "formula": "Ta8Ge32O84", "method": "Quenched from the melt with the learned potential PET-MAD, which also gave the vibrations, and relaxed with its cell in r²SCAN (our DFT code). The gap with vibrations is from one snapshot, so its difference from the gap at rest is noisy. A gap is at Γ. It passes over one filled level for every 20 anions, and up to as many empty ones that are spread over fewer than ten atoms. The optical permittivity is from r²SCAN in VASP.", "check_against_measurements": {"summary": "Barriers for holes were compared with 18 photoemission values from three groups, mostly of simple oxides on GaN. A change of insulator within one group's values was 0.63 eV off, against 1.03 eV for predicting no change, but among the metal oxides alone it was hardly better than predicting no change. Barriers for electrons failed the same check (1.6 eV off, no better than no change), and oxynitrides, the interface's own dipole and the other properties are unchecked.", "properties": {"barrier for holes": {"bar": "missed, with an error in a change of 0.63 eV, where 0.5 was allowed and predicting no change gives 1.03", "least_change_taken_as_resolved": "0.65 eV"}}, "failed": {"barrier for electrons": "an error in a change of 1.63 eV, against a bar of 0.50 and 1.60 for predicting no change"}}, "known_limit": "Against 12 measured cases on GaN and SiC, ten of this method's conduction edges were within about 0.8 eV, as often high as low. MgO's was about 3 eV too low, and that of an oxide of Al and Ti 1.5 eV too high. So a change in the barrier for electrons between insulators was no better than predicting none.", "caveats": ["By our own rule, a cell is partly crystallised if its cations' strongest Bragg peak is over half a perfect crystal's. Glassy ones have 0.15 to 0.4 of it, and some lie between.", "The hybrid's gaps of these glasses can miss those of real films by about 2 eV either way. Silica's is 9.9 eV against a measured 8.9 (Afanas'ev and Stesmans, 2000), and MgO's barriers on GaN are 2.3 eV for holes and 0.1 for electrons, against a measured 1.2 and 2.8 (Supardan and colleagues, 2019)."], "quench_ps": 14.7, "partly_crystallised": false, "density_g_cm3": 4.287, "optical_permittivity_zz": 2.799, "gap_ev": {"r2scan": 3.8, "hse06": 4.97, "dielectric_dependent_pbe0": 6.849, "dielectric_dependent_pbe0_with_vibrations": 6.662}, "cations": {"Ge": {"anions_around": 4.031, "median_bond_angstrom": 1.746}, "Ta": {"anions_around": 5.375, "median_bond_angstrom": 1.938}}, "largest_force_left_ev_angstrom": 0.051, "structure_from_learned_potential": {"lattice_angstrom": [[12.626, 0.0, 0.0], [0.0, 12.626, 0.0], [0.0, 0.0, 12.626]], "sites_fractional": [["O", 0.2863, 0.2973, 0.0639], ["O", 0.245, 0.0103, 0.832], ["O", 0.6302, 0.3123, 0.5074], ["O", 0.4041, 0.7679, 0.4612], ["O", 0.1052, 0.6972, 0.228], ["O", 0.7936, 0.2627, 0.3663], ["O", 0.1691, 0.468, 0.0546], ["Ta", 0.9295, 0.3548, 0.4457], ["O", 0.9009, 0.7564, 0.1921], ["O", 0.9918, 0.8496, 0.3726], ["O", 0.3667, 0.3393, 0.7307], ["O", 0.7326, 0.1089, 0.5274], ["O", 0.1791, 0.2262, 0.8629], ["O", 0.6041, 0.0502, 0.1794], ["Ge", 0.3616, 0.4608, 0.7949], ["O", 0.1106, 0.1092, 0.6721], ["Ge", 0.9467, 0.9562, 0.8606], ["Ge", 0.5633, 0.6421, 0.8108], ["O", 0.1917, 0.597, 0.4121], ["O", 0.0353, 0.0607, 0.8786], ["O", 0.4939, 0.9723, 0.0209], ["Ta", 0.1673, 0.3382, 0.965], ["Ta", 0.2892, 0.0744, 0.5431], ["Ge", 0.626, 0.8094, 0.605], ["Ge", 0.0876, 0.1022, 0.2466], ["O", 0.0461, 0.4399, 0.4681], ["Ge", 0.222, 0.6463, 0.2829], ["O", 0.2162, 0.7151, 0.598], ["O", 0.898, 0.5136, 0.7919], ["Ge", 0.9522, 0.1999, 0.0626], ["Ge", 0.803, 0.1293, 0.8804], ["Ge", 0.7654, 0.7293, 0.1843], ["O", 0.9077, 0.9449, 0.7298], ["O", 0.0372, 0.5989, 0.602], ["O", 0.0663, 0.4152, 0.8787], ["O", 0.4509, 0.4438, 0.0983], ["Ge", 0.9688, 0.5024, 0.9161], ["O", 0.5151, 0.8909, 0.6033], ["O", 0.7727, 0.4439, 0.2132], ["O", 0.2822, 0.5414, 0.2154], ["Ta", 0.8157, 0.0214, 0.6313], ["O", 0.0635, 0.28, 0.0551], ["Ge", 0.8299, 0.3213, 0.2397], ["O", 0.0158, 0.6281, 0.9486], ["O", 0.1741, 0.7299, 0.8222], ["O", 0.333, 0.8545, 0.9529], ["Ge", 0.6835, 0.2038, 0.4414], ["O", 0.9968, 0.0934, 0.1406], ["O", 0.9635, 0.2497, 0.5418], ["O", 0.3069, 0.9163, 0.6079], ["Ge", 0.6769, 0.4397, 0.5243], ["Ge", 0.7716, 0.4997, 0.0845], ["O", 0.5618, 0.2362, 0.7314], ["Ge", 0.5484, 0.1682, 0.221], ["Ge", 0.2846, 0.804, 0.5187], ["O", 0.9537, 0.3516, 0.2967], ["O", 0.1957, 0.1867, 0.5013], ["O", 0.0295, 0.1303, 0.3705], ["O", 0.9655, 0.632, 0.3888], ["Ge", 0.4318, 0.7755, 0.3227], ["O", 0.6389, 0.4716, 0.6512], ["O", 0.5979, 0.7096, 0.6946], ["Ge", 0.0423, 0.7319, 0.862], ["Ge", 0.9885, 0.7332, 0.2947], ["O", 0.1428, 0.9918, 0.4953], ["O", 0.297, 0.0712, 0.0489], ["O", 0.6541, 0.7541, 0.4829], ["O", 0.5234, 0.7281, 0.9091], ["Ge", 0.4257, 0.2138, 0.754], ["Ge", 0.6352, 0.6555, 0.3894], ["O", 0.1397, 0.9737, 0.2622], ["O", 0.2728, 0.5451, 0.7266], ["O", 0.6908, 0.8402, 0.1505], ["O", 0.4065, 0.1479, 0.8735], ["O", 0.9348, 0.034, 0.5451], ["Ta", 0.0565, 0.1279, 0.5254], ["O", 0.8007, 0.5872, 0.6434], ["O", 0.8317, 0.0013, 0.9278], ["Ge", 0.2589, 0.6815, 0.7255], ["O", 0.4791, 0.7806, 0.1091], ["Ta", 0.5561, 0.9102, 0.1431], ["O", 0.4119, 0.1768, 0.2143], ["O", 0.3806, 0.7495, 0.734], ["Ta", 0.3124, 0.5014, 0.0737], ["O", 0.8882, 0.4601, 0.0195], ["O", 0.6869, 0.586, 0.8425], ["O", 0.3028, 0.4339, 0.9172], ["O", 0.8006, 0.1257, 0.7399], ["O", 0.3751, 0.1372, 0.649], ["Ge", 0.4135, 0.7512, 0.9924], ["O", 0.525, 0.6744, 0.3092], ["O", 0.5851, 0.1695, 0.3541], ["Ge", 0.0662, 0.5771, 0.4673], ["O", 0.0044, 0.8479, 0.924], ["O", 0.3165, 0.7436, 0.2555], ["Ge", 0.1463, 0.1019, 0.8077], ["O", 0.8367, 0.2394, 0.1327], ["O", 0.6825, 0.1829, 0.916], ["O", 0.6236, 0.5252, 0.4317], ["O", 0.7505, 0.6354, 0.0842], ["O", 0.2015, 0.8134, 0.4101], ["O", 0.1939, 0.1852, 0.225], ["O", 0.6653, 0.4449, 0.0205], ["O", 0.4796, 0.5319, 0.8028], ["Ge", 0.1131, 0.9149, 0.3829], ["Ge", 0.5563, 0.3677, 0.0545], ["O", 0.6006, 0.2779, 0.1513], ["Ge", 0.6317, 0.2877, 0.839], ["Ge", 0.9282, 0.6101, 0.6858], ["O", 0.339, 0.6333, 0.0116], ["Ge", 0.7394, 0.5002, 0.7472], ["O", 0.487, 0.8948, 0.279], ["O", 0.8172, 0.4319, 0.5], ["O", 0.7306, 0.898, 0.6249], ["O", 0.4529, 0.957, 0.8028], ["O", 0.5279, 0.3293, 0.9239], ["O", 0.7449, 0.6704, 0.3075], ["Ta", 0.3696, 0.0063, 0.929], ["Ge", 0.4168, 0.881, 0.6995], ["O", 0.9016, 0.2103, 0.9348], ["O", 0.3666, 0.0521, 0.4332], ["Ge", 0.2993, 0.179, 0.135], ["O", 0.9556, 0.7255, 0.7531], ["O", 0.7396, 0.3702, 0.8054]]}, "structure_after_r2scan": {"lattice_angstrom": [[12.668, -0.183, 0.077], [-0.183, 12.717, 0.477], [0.077, 0.477, 12.322]], "sites_fractional": [["O", 0.2731, 0.2619, 0.0503], ["O", 0.2427, 0.0175, 0.8317], ["O", 0.6271, 0.3044, 0.5038], ["O", 0.4146, 0.7674, 0.462], ["O", 0.1082, 0.7148, 0.2229], ["O", 0.7932, 0.2624, 0.3683], ["O", 0.1732, 0.448, 0.068], ["Ta", 0.9298, 0.3534, 0.4455], ["O", 0.9038, 0.7895, 0.2114], ["O", 0.02, 0.8029, 0.42], ["O", 0.3641, 0.3525, 0.7281], ["O", 0.7303, 0.0998, 0.5323], ["O", 0.1643, 0.2282, 0.8594], ["O", 0.6072, 0.0551, 0.1684], ["Ge", 0.3597, 0.469, 0.7928], ["O", 0.0924, 0.1089, 0.6817], ["Ge", 0.9419, 0.9495, 0.8778], ["Ge", 0.5689, 0.6372, 0.8077], ["O", 0.1904, 0.6118, 0.4137], ["O", 0.0361, 0.0476, 0.9011], ["O", 0.5049, 0.9758, 0.004], ["Ta", 0.1648, 0.3313, 0.9667], ["Ta", 0.2936, 0.0892, 0.5389], ["Ge", 0.6324, 0.8009, 0.5932], ["Ge", 0.0697, 0.0963, 0.2495], ["O", 0.0496, 0.4346, 0.4728], ["Ge", 0.2213, 0.6557, 0.2765], ["O", 0.2154, 0.7388, 0.5954], ["O", 0.8958, 0.5118, 0.7851], ["Ge", 0.9382, 0.2005, 0.0621], ["Ge", 0.7951, 0.1173, 0.8823], ["Ge", 0.7782, 0.7406, 0.1787], ["O", 0.9065, 0.9418, 0.7437], ["O", 0.0386, 0.5984, 0.5985], ["O", 0.0608, 0.4154, 0.8829], ["O", 0.4297, 0.425, 0.1089], ["Ge", 0.9607, 0.495, 0.9149], ["O", 0.5333, 0.8924, 0.6006], ["O", 0.7711, 0.4486, 0.2152], ["O", 0.2734, 0.5519, 0.2114], ["Ta", 0.8157, 0.01, 0.6349], ["O", 0.053, 0.2771, 0.0605], ["Ge", 0.8297, 0.3275, 0.2371], ["O", 0.0101, 0.6175, 0.9475], ["O", 0.1708, 0.7306, 0.8245], ["O", 0.345, 0.8523, 0.9412], ["Ge", 0.6818, 0.1981, 0.4438], ["O", 0.9762, 0.0918, 0.1462], ["O", 0.9562, 0.2415, 0.5447], ["O", 0.3269, 0.9297, 0.5959], ["Ge", 0.679, 0.4289, 0.5251], ["Ge", 0.7648, 0.5159, 0.085], ["O", 0.5605, 0.2523, 0.738], ["Ge", 0.552, 0.1636, 0.2213], ["Ge", 0.3007, 0.8192, 0.5123], ["O", 0.9535, 0.3592, 0.2921], ["O", 0.1909, 0.1929, 0.5044], ["O", 0.0265, 0.1449, 0.3708], ["O", 0.9648, 0.6109, 0.3722], ["Ge", 0.438, 0.773, 0.3184], ["O", 0.6463, 0.4568, 0.6554], ["O", 0.5896, 0.6906, 0.6743], ["Ge", 0.0365, 0.7286, 0.8595], ["Ge", 0.9943, 0.7346, 0.3012], ["O", 0.1413, 0.9967, 0.5045], ["O", 0.3059, 0.0437, 0.0553], ["O", 0.6573, 0.7584, 0.4651], ["O", 0.5357, 0.7319, 0.895], ["Ge", 0.4237, 0.2283, 0.7493], ["Ge", 0.636, 0.6521, 0.3856], ["O", 0.0783, 0.9599, 0.2764], ["O", 0.2783, 0.5599, 0.7216], ["O", 0.7014, 0.8476, 0.1385], ["O", 0.402, 0.1548, 0.8726], ["O", 0.933, 0.0246, 0.5434], ["Ta", 0.053, 0.1278, 0.5292], ["O", 0.7992, 0.5942, 0.6341], ["O", 0.8255, 0.9909, 0.9422], ["Ge", 0.2579, 0.6942, 0.7252], ["O", 0.4937, 0.7817, 0.1005], ["Ta", 0.5671, 0.9148, 0.13], ["O", 0.4177, 0.1734, 0.2015], ["O", 0.3818, 0.7602, 0.7344], ["Ta", 0.3092, 0.5042, 0.0745], ["O", 0.8636, 0.455, 0.0116], ["O", 0.692, 0.5839, 0.8393], ["O", 0.296, 0.4373, 0.9182], ["O", 0.7938, 0.1129, 0.7405], ["O", 0.375, 0.1579, 0.6423], ["Ge", 0.4281, 0.7524, 0.9835], ["O", 0.5224, 0.6686, 0.3093], ["O", 0.5889, 0.1511, 0.3575], ["Ge", 0.0646, 0.5722, 0.464], ["O", 0.9954, 0.8322, 0.9314], ["O", 0.3229, 0.7481, 0.2498], ["Ge", 0.138, 0.1021, 0.8162], ["O", 0.8285, 0.247, 0.1322], ["O", 0.6756, 0.1674, 0.9204], ["O", 0.6234, 0.5215, 0.4352], ["O", 0.7887, 0.6518, 0.0771], ["O", 0.2372, 0.8586, 0.3945], ["O", 0.1988, 0.1435, 0.2307], ["O", 0.6343, 0.4915, 0.0498], ["O", 0.4816, 0.5285, 0.8147], ["Ge", 0.1115, 0.9092, 0.4041], ["Ge", 0.5522, 0.3786, 0.07], ["O", 0.6052, 0.2876, 0.1673], ["Ge", 0.6312, 0.2845, 0.8524], ["Ge", 0.9264, 0.6164, 0.6762], ["O", 0.3499, 0.6343, 0.0001], ["Ge", 0.7434, 0.4976, 0.7481], ["O", 0.4949, 0.8938, 0.2688], ["O", 0.8187, 0.4248, 0.5027], ["O", 0.7426, 0.8789, 0.6233], ["O", 0.4546, 0.9774, 0.7861], ["O", 0.5369, 0.329, 0.9432], ["O", 0.7424, 0.6618, 0.2953], ["Ta", 0.3717, 0.0063, 0.9214], ["Ge", 0.4296, 0.8894, 0.6939], ["O", 0.8942, 0.2016, 0.9295], ["O", 0.3693, 0.0903, 0.4231], ["Ge", 0.3006, 0.151, 0.1339], ["O", 0.9582, 0.7274, 0.743], ["O", 0.7407, 0.3704, 0.8248]]}, "run_times": ["r²SCAN and HSE06 on the channel's crystal in our DFT code (8 atoms): 8 s on 16 vCPUs (Intel Xeon).", "melt, quench and vibrations of the glass with PET-MAD, 6 runs (124 atoms): 3,157 to 3,277 s each on 4 vCPUs (AMD EPYC).", "r²SCAN relaxation of the glass in our DFT code, 6 runs (124 atoms): 224 to 612 s each on 16 vCPUs (AMD EPYC).", "levels of the glass in our DFT code, once with HSE06 and twice with dielectric-dependent PBE0, 6 runs (124 atoms): 519 to 824 s each on 16 vCPUs (AMD EPYC).", "melt and quench of the insulator on the channel with PET-MAD, 10 runs (273 atoms): 649 to 1,565 s each on 16 vCPUs (AMD EPYC, Intel Xeon).", "r²SCAN relaxation of the stack in our DFT code, 10 runs (369 atoms): 189 to 391 s each on 16 vCPUs (AMD EPYC, Intel Xeon)."]}